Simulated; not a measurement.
{"formula": "C9H4S4", "space_group": "C2/c", "property": "electric field gradients and quadrupole couplings", "method": {"name": "r²SCAN+rVV10", "program": "dft", "known_error": "In our tests on 74 crystals, 83 quadrupole couplings of various elements lay typically 10% from the measured ones, and within 25% four times in five, though small ones can be far off."}, "notes": ["The gradients are for atoms at rest. Vzz is the tensor's principal value of largest size. A coupling is the size of eQVzz/h, for the isotope's tabulated quadrupole moment Q (Stone, IAEA, INDC(NDS)-0833, 2021). A site's number counts its element's sites in the structure's order.", "Our tests had no ²H. Where water or a CH₃, NH₃ or NH₄ group turns, a measured coupling is an average, and can be far smaller.", "The remaining notes are on the crystal's structure and ground state.", "In a crystal of molecules, the gap in r²SCAN+rVV10 was typically 35 to 45% narrower than by G₀W₀ in our tests."], "caution": "Some of these results are doubtful; see the notes after them.", "values": {"sites": {"C1": {"Vzz_1e21_V_per_m2": 3.03, "asymmetry": 0.02}, "C2": {"Vzz_1e21_V_per_m2": 2.52, "asymmetry": 0.33}, "C3": {"Vzz_1e21_V_per_m2": 2.91, "asymmetry": 0.05}, "C4": {"Vzz_1e21_V_per_m2": 1.63, "asymmetry": 0.94}, "C5": {"Vzz_1e21_V_per_m2": -1.54, "asymmetry": 0.79}, "C6": {"Vzz_1e21_V_per_m2": 2.53, "asymmetry": 0.31}, "C7": {"Vzz_1e21_V_per_m2": -2.02, "asymmetry": 0.23}, "C8": {"Vzz_1e21_V_per_m2": -2.51, "asymmetry": 0.29}, "C9": {"Vzz_1e21_V_per_m2": 1.39, "asymmetry": 0.47}, "H1": {"Vzz_1e21_V_per_m2": 2.88, "asymmetry": 0.06, "isotope": "2H", "quadrupole_coupling_size_MHz": 0.199, "highest_NQR_line_MHz": 0.152}, "H2": {"Vzz_1e21_V_per_m2": 2.87, "asymmetry": 0.07, "isotope": "2H", "quadrupole_coupling_size_MHz": 0.198, "highest_NQR_line_MHz": 0.152}, "H3": {"Vzz_1e21_V_per_m2": 2.85, "asymmetry": 0.06, "isotope": "2H", "quadrupole_coupling_size_MHz": 0.197, "highest_NQR_line_MHz": 0.151}, "H4": {"Vzz_1e21_V_per_m2": 2.87, "asymmetry": 0.07, "isotope": "2H", "quadrupole_coupling_size_MHz": 0.198, "highest_NQR_line_MHz": 0.152}, "S1": {"Vzz_1e21_V_per_m2": 18.2, "asymmetry": 0.8, "Vzz_axis": "at 44° to its shortest bond (to C)", "isotope": "33S", "quadrupole_coupling_size_MHz": 30.5, "highest_NQR_line_MHz": 16.8}, "S2": {"Vzz_1e21_V_per_m2": -18.1, "asymmetry": 0.97, "Vzz_axis": "at 90° to its shortest bond (to C)", "isotope": "33S", "quadrupole_coupling_size_MHz": 30.3, "highest_NQR_line_MHz": 17.4}, "S3": {"Vzz_1e21_V_per_m2": 18.4, "asymmetry": 0.72, "Vzz_axis": "at 43° to its shortest bond (to C)", "isotope": "33S", "quadrupole_coupling_size_MHz": 30.9, "highest_NQR_line_MHz": 16.8}, "S4": {"Vzz_1e21_V_per_m2": 19.3, "asymmetry": 0.9, "Vzz_axis": "at 39° to its shortest bond (to C)", "isotope": "33S", "quadrupole_coupling_size_MHz": 32.4, "highest_NQR_line_MHz": 18.3}}}, "structure": {"cell": {"a": 22.741, "b": 3.93, "c": 20.86, "beta": 104.09}, "sites": [["C", "8f", 0.0338, 0.1541, 0.4414], ["C", "8f", 0.0414, -0.0099, 0.3853], ["C", "8f", 0.0833, 0.2179, 0.4947], ["C", "8f", 0.0995, 0.1123, 0.8821], ["C", "8f", 0.1196, 0.2847, 0.8309], ["C", "8f", 0.1416, 0.1245, 0.4923], ["C", "8f", 0.1433, 0.4182, 0.2283], ["C", "8f", 0.1494, 0.04, 0.9359], ["C", "8f", 0.1811, 0.3346, 0.8455], ["H", "8f", 0.0112, 0.2323, 0.0562], ["H", "8f", 0.0026, 0.0596, 0.8444], ["H", "8f", 0.0767, 0.3436, 0.5387], ["H", "8f", 0.1798, 0.18, 0.5334], ["S", "8f", 0.0807, 0.4338, 0.7543], ["S", "8f", 0.1388, 0.25, 0.1548], ["S", "8f", 0.2115, 0.4679, 0.2877], ["S", "8f", 0.2183, 0.1766, 0.9217]], "relaxed_in": "r²SCAN+rVV10", "starting_structure": "a measured one from the Crystallography Open Database"}, "ground_state": {"method": "r²SCAN+rVV10", "program": "dft", "energy_above_hull_meV_per_atom": 206, "magnetic_order": "none"}, "notes_on_the_results": {"notes": ["By Löwdin's projections, S1's p orbital along the axis of Vzz holds 0.93 electrons, and the two across it 1.50 each on average; S3's p orbital along the axis of Vzz holds 0.92 electrons, and the two across it 1.48 each on average; S4's p orbital along the axis of Vzz holds 0.94 electrons, and the two across it 1.52 each on average. These counts move charge from anions to cations, so they compare only between sites with like neighbours, and to about 0.03 electron. In our tests such counts followed large changes of a gradient, but not always those of about 10%.", "Where the asymmetry is near 1, Vzz's sign and axis say little."]}, "run_times": {"this_property": ["r²SCAN+rVV10 single point with electric field gradients (68 atoms, 60 k-points): 41 s on 16 vCPUs (Intel Xeon).", "r²SCAN+rVV10 single point (68 atoms, 60 k-points): 58 s on 16 vCPUs (Intel Xeon).", "Together these used 26 vCPU-minutes."]}}